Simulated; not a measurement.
{"formula": "CaCrO4", "space_group": "I4_1/amd", "property": "point defect", "of": {"defect": "O vacancy"}, "method": {"name": "r²SCAN supercell at one k-point, searched from several starting structures in PBEsol, corrected for its size, and set against HSE06's band edges", "program": "VASP 6.6.1, with our DFT code for the band edges and the permittivity, our DFT code for the search for higher spins, and pydefect 0.10.1 for the correction", "known_error": "Seven anion vacancies' levels were 0.6 eV from measured ones on average; formation energies were 0.5 eV off for Schottky and Frenkel pairs, nearly all in halides, and a like calculation of neutral oxygen vacancies was 0.8 eV off."}, "notes": ["The remaining notes are on the crystal's structure and ground state.", "In a chromate or an alkali metal's vanadate, the gap in r²SCAN can be too wide, as four were by 15 to 23% in our tests."], "caution": "Some of these results are doubtful; see the notes after them.", "values": {"host_band_gap_eV": 3.69, "stable_charges": [2, 1, 0], "further_charges_may_be_stable": true, "transition_levels": [{"charges": "+2/+1", "above_valence_band_eV": 1.83, "below_conduction_band_eV": 1.86}, {"charges": "+1/0", "above_valence_band_eV": 3.02, "below_conduction_band_eV": 0.68}], "formation_energy_with_fermi_level_at_valence_band_top_eV": {"+2": -2.37, "+1": -0.54, "0": 2.48}, "formation_energy_with_fermi_level_in_mid_gap_eV": 1.31, "growth_for_these_energies": {"favours_the_defect": "most", "chemical_potentials_from_elements_at_0_K_eV": {"O": -1.61}, "in_equilibrium_with": ["solid Ca₅Cr₃O₁₂ from the Materials Project", "solid CaCr₂O₄ from the Materials Project"]}, "opposite_growth": {"chemical_potentials_from_elements_at_0_K_eV": {"O": -1.1}, "in_equilibrium_with": ["O₂ gas at 1000 K and 1 bar"], "adds_to_formation_energy_eV": 0.51}, "unpaired_electrons": {"+2": 0, "+1": 1, "0": null}, "capture_of_a_carrier": {"charge_before": 2, "captures": "electron", "zero_phonon_line_eV": 1.86, "relaxation_energy_eV": null, "mean_phonon_energy_meV": null, "huang_rhys_factor": null, "classical_barrier_to_nonradiative_capture_eV": null, "emission_peak_if_radiative_eV": null, "emission_width_at_300_K_eV": null}}, "structure": {"origin_choice": 2, "cell": {"a": 7.23, "c": 6.254}, "sites": [["Ca", "4a", 0, 0.75, 0.125], ["Cr", "4b", 0, 0.25, 0.375], ["O", "16h", 0, 0.0702, 0.2154]], "relaxed_in": "r²SCAN", "starting_structure": "a measured one from the Crystallography Open Database"}, "ground_state": {"method": "r²SCAN", "program": "our DFT code", "energy_above_hull_meV_per_atom": 0, "magnetic_order": "none"}, "notes_on_the_results": {"notes": ["Charges from +2 to 0 were calculated, in a supercell of 48 atoms whose images lie 9.6 Å apart. There, at one mean-value k-point, away from Γ, VASP relaxed about twelve defect structures with PBEsol, and then, with r²SCAN, the best at each charge that the defect held. A relaxation stops, often at its first step in the second functional, once it is predicted to gain under 4 meV more in the first or 8 meV in the second, and that gain is counted. One that runs out of steps may have up to 50 meV left. The size correction (after Kumagai and Oba) uses a static permittivity of 7.0 to 9.9 by axis.", "Aligned by the mean electrostatic potential, HSE06's valence-band top lies 0.67 eV below r²SCAN's, and its conduction-band bottom 0.45 eV above r²SCAN's, whose gap is 2.58 eV with the supercell's settings. Unless it is said below, a deep level stays put while those edges move, so its depth changes by that edge's shift.", "At a charge of +2, one O atom nearby moves 2.6 Å, into the empty site (so that the vacancy is then on that atom's site), and then has 1 Cr at 1.60 Å. At a charge of +1, with one unpaired electron and 80% of the atoms' spin on two Cr, one O atom nearby moves 2.7 Å, into the empty site (so that the vacancy is then on that atom's site), and then has 1 Cr at 1.63 Å. At a charge of 0, with two unpaired electrons and 84% of the atoms' spin on one Cr, its nearest Cr (at first 1.64 Å away) moves about 0.4 Å outwards.", "Where a closed shell's last filled and first empty orbitals lay close in energy and were at least partly localised, our DFT code relaxed it in r²SCAN both without spin and as a triplet. For the charge of 0, where they lay 0.50 eV apart, the triplet was then relaxed in VASP too, and there it lies 0.04 eV lower than the closed shell, and so takes its place. So the spin at 0 is unsure in r²SCAN. No state with opposed spins and no net moment was sought.", "At a charge of +2 the defect can capture an electron from the conduction-band bottom, which frees 1.86 eV. The energy that the atoms then give to phonons is uncertain, since before they move the captured carrier may lie partly in a band, so it isn't given, and nor is what follows from it. Any error in HSE06's gap passes into these energies. The electron is taken from its band's edge, though by this method it first traps itself in this crystal, by 0.30 eV, which would lower the zero-phonon line by as much.", "No run was made at a negative charge, since the search stops where PBEsol shows no level of the defect's own for more electrons, so such a state isn't ruled out.", "Where this defect's charge is +2, an atom has left its site, or a carrier lies some way off, so the defect has no clear centre. The size correction's point charge is then put at whichever of several places, among the defect's parts, makes the correction largest. One point charge describes so extended a defect only roughly, so that energy and its levels are less sure.", "O₂ is taken as no richer than at 1000 K and 1 bar, and all else is at 0 K. With the Fermi level less than 1.19 eV above the valence-band top its energy is below zero, so it would form until it had pushed the Fermi level back.", "Each charge's spin was chosen at a k-point that splits degenerate levels, and in PBEsol unless another came close there or a triplet was run as above, so a higher one may be the true one. Only the nearest neighbours are listed, so longer bonds may be left out. In such a compound of Cr, HSE06's gap may be too wide as well as too narrow, and the levels' depths err with it. The edges' error also passes into the formation energies of charged states, and of those with a shallow or localised carrier.", "At +2 the search also started with the cation that has lost its O bonded to another anion nearby. Where that left a charge with several likely forms, r²SCAN relaxed each, and chose among them. A lower form that none of the starts leads to isn't ruled out."]}, "run_times": {"this_property": ["Our DFT code, r²SCAN single point (12 atoms, 4×4×4 k-mesh): 8 s on 4 vCPUs (Intel Xeon Platinum 8488C).", "Our DFT code, HSE06 single point (12 atoms, 4×4×4 k-mesh): 18 s on 16 vCPUs (Intel Xeon).", "Our DFT code, r²SCAN single point with band energies (12 atoms, 5×5×5 k-mesh, bands at 4 k-points): 8 s on 4 vCPUs (Intel Xeon).", "Our DFT code, r²SCAN DFPT Γ-point phonons, permittivity and Born charges with their ground state (12 atoms, 5×5×5 k-mesh, further k-points of its own for the field's response): 21 s on 16 vCPUs (AMD EPYC).", "pydefect, finite-size charge corrections, 16 runs: 1 to 4 s each on 4 vCPUs, summing to 37 s.", "Our DFT code, r²SCAN relaxation of a supercell's atoms, to compare its spins, 2 runs (47 atoms, 1 k-point): 70 s (2 steps) and 5.4 min (spin-polarised, 4 steps) on 4 vCPUs (Intel Xeon).", "Its runs, timed or not, include those on the perfect crystal, and any on an element, but not those behind its hull of competing phases."]}}